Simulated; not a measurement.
{"formula": "Ba2MgSi2O7", "space_group": "P-42_1m", "property": "a calculation that gave no result", "of": {"calculation": "full electron–phonon transport", "settings": {"carriers": "electrons"}}, "method": {"name": "An attempt at the Boltzmann equation with all phonons and electron–phonon matrix elements in PBEsol at the structure given", "program": "ABINIT 10.8.3, and our DFT code for HSE06's bands"}, "notes": ["The remaining notes are on the crystal's structure and ground state.", "The gap in r²SCAN is typically 20 to 30% too narrow, by our tests."], "structure": {"cell": {"a": 8.213, "c": 5.424}, "sites": [["Ba", "4e", 0.1647, 0.6647, 0.4899], ["Mg", "2a", 0, 0, 0], ["Si", "4e", 0.3629, 0.8629, 0.0448], ["O", "2c", 0, 0.5, 0.8617], ["O", "4e", 0.3593, 0.8593, 0.7487], ["O", "8f", 0.0778, 0.1944, 0.8226]], "relaxed_in": "r²SCAN", "starting_structure": "a calculated one from the Materials Project"}, "ground_state": {"method": "r²SCAN", "program": "our DFT code", "energy_above_hull_meV_per_atom": 0, "magnetic_order": "none"}, "notes_on_the_results": {"notes": ["It was stopped before it finished."]}, "run_times": {"this_calculation": ["ABINIT, PBEsol search for band valleys with its ground state (24 atoms): 53 min on 32 vCPUs (AMD EPYC).", "ABINIT, PBEsol DFPT electron–phonon coupling with its ground state and iterative Boltzmann mobilities, unfinished (24 atoms, 3×3×3 q-mesh): 20 h on 60 vCPUs (Intel Xeon)."]}}